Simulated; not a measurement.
{"formula": "PdSeO3", "space_group": "C2/m", "property": "orbital make-up of the electronic states", "method": {"name": "r²SCAN+rVV10, with Löwdin's projections of the states", "program": "our DFT code", "known_error": "In our tests on 61 crystals, our DFT code and VASP agreed within 0.05 eV on a centre and 1 point on a share nine times in ten, but another choice of orbitals often changes a share by 10 to 60% of itself, and typically moves a centre by 0.1 eV, or by 0.3 for an early metal's d and 0.7 for a metal's p."}, "notes": ["Our DFT code projects the states on free atoms' orbitals, made orthogonal by Löwdin's method, and our own script averages over energy, so counts and shares are approximate.", "A shell's centre is the mean energy of the middle 80% of its filled states, over all its element's atoms, and its marks are the means around their 10% and 90% points. Its count includes its share of the bonds, so a formally empty shell has one too.", "What a shell has below the lowest energy that is counted, as in the 2s bands of N, O and F, is left out, so its count can be short.", "Energies are from the valence-band top, and states are counted down to −12 eV. A shell may have gaps between its marks, so its centre is a mean and needn't be a level. Weight in a distant band can pull a mark far out, and the centre too.", "The shares of the highest filled and the lowest empty state are means over any states that are degenerate with them. Those within 0.3 eV can differ, since a flatter band nearby can outweigh that state.", "The rest of the states lies in shells that aren't named, such as most elements' outer s, or in no orbital, as between the atoms. Most metals' empty p shells aren't projected on, so their neighbours' counts and shares take in part of that weight.", "These states are calculated without spin–orbit coupling, which would split Se 4p."], "caution": "The crystal's structure or ground state is in some doubt; see the notes after the results.", "structure": {"cell": {"a": 6.582, "b": 7.082, "c": 7.017, "beta": 117.35}, "sites": [["Pd", "4e", 0.25, 0.25, 0], ["Se", "4i", 0.1691, 0, 0.3556], ["O", "4i", 0.1136, 0, 0.8655], ["O", "8j", 0.2244, 0.3083, 0.7096]], "relaxed_in": "r²SCAN+rVV10", "starting_structure": "a calculated one from the Materials Project"}, "values": {"filled_shells": {"Pd 4d": {"electrons_per_atom": 8.5, "centre_eV": -2.0, "lower_mark_eV": -5.6, "upper_mark_eV": -0.6}, "Se 4p": {"electrons_per_atom": 2.1, "centre_eV": -6.02, "lower_mark_eV": -7.9, "upper_mark_eV": -2.3}, "O 2p": {"electrons_per_atom": 4.7, "centre_eV": -4.41, "lower_mark_eV": -7.6, "upper_mark_eV": -1.6}}, "shares_within_0.3_eV_of_the_valence_band_top_percent": {"Pd 4d": 76, "O 2p": 16, "Se 4p": 1, "the rest": 7}, "shares_within_0.3_eV_of_the_conduction_band_bottom_percent": {"Pd 4d": 52, "O 2p": 20, "Se 4p": 10, "the rest": 17}, "shares_of_the_highest_filled_state_percent": {"Pd 4d": 71, "O 2p": 22, "Se 4p": 1, "the rest": 6}, "shares_of_the_lowest_empty_state_percent": {"Pd 4d": 54, "O 2p": 18, "Se 4p": 10, "the rest": 18}}, "ground_state": {"method": "r²SCAN+rVV10", "program": "our DFT code", "energy_above_hull_meV_per_atom": 7, "magnetic_order": "none"}, "notes_on_the_results": {"notes": ["The remaining notes are on the crystal's structure and ground state.", "In our tests on compounds of Rh, Ir, Pd, Pt or Au with oxygen or a halogen, so narrow a gap in r²SCAN+rVV10 was typically 45 to 65% narrower than HSE06's, which may itself be too wide."]}, "run_times": {"this_property": ["Our DFT code, r²SCAN+rVV10 single point with density of states (10 atoms, 245 k-points, 1,296-point k-mesh for the density of states): 16 s on 16 vCPUs (AMD EPYC)."]}}